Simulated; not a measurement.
{"formula": "LiTl2VBr6", "space_group": "P-1", "property": "electric field gradients and quadrupole couplings", "method": {"name": "r²SCAN+U+rVV10 (U = 1 eV on V)", "program": "dft", "known_error": "In our tests on 74 crystals, none a known magnet or with a U, 83 quadrupole couplings lay typically 10% from the measured ones, but small ones can be far off, and in four salts with nearly degenerate d orbitals Fe's Mössbauer splittings were mostly 1.6 to 3 times too large."}, "notes": ["The gradients are for atoms at rest. Vzz is the tensor's principal value of largest size. A coupling is the size of eQVzz/h, for the isotope's tabulated quadrupole moment Q (Stone, IAEA, INDC(NDS)-0833, 2021). A site's number counts its element's sites in the structure's order.", "Spin–orbit coupling is left out, which can move the gradients at and beside Tl. In our tests it moved some heavy elements' by next to nothing, and Bi's in Bi₂Se₃ by over half.", "We haven't compared a gradient at Tl with measurement, so the known error doesn't cover it.", "The gradients are those of the magnetic state, whose order, uneven filling of the orbitals or slight distortion can give a site a gradient or an asymmetry that the structure's symmetry forbids. Where it makes a site's atoms differ, the largest is given. An NQR line leaves out the hyperfine field of that order, which would split it.", "The remaining notes are on the crystal's structure and ground state.", "In our tests on five chlorides and bromides, the gap in r²SCAN with a U was up to 1.5 eV too narrow.", "r²SCAN+U+rVV10 can choose the wrong magnetic order, or give one to a crystal that really has none.", "With a U, an order of the d orbitals can distort a crystal far more than it really does."], "caution": "Some of these results are doubtful; see the notes after them.", "structure": {"cell": {"a": 6.413, "b": 7.127, "c": 7.165, "alpha": 60.97, "beta": 82.07, "gamma": 81.57}, "sites": [["Li", "1a", 0, 0, 0], ["Tl", "2i", 0.2746, 0.6754, 0.6585], ["V", "1d", 0.5, 0, 0], ["Br", "2i", 0.2064, 0.1666, 0.1665], ["Br", "2i", 0.2924, 0.1611, 0.667], ["Br", "2i", 0.3003, 0.6671, 0.1539]], "relaxed_in": "r²SCAN+U+rVV10 (U = 1 eV on V)", "starting_structure": "a calculated one, made by putting other elements into a structure from the Materials Project or the Crystallography Open Database and relaxing it with the learned potential PET-OMat"}, "values": {"sites": {"Li": {"Vzz_1e21_V_per_m2": -0.047, "asymmetry": 0.38, "isotope": "7Li", "quadrupole_coupling_size_MHz": 0.046, "highest_NQR_line_MHz": 0.023}, "Tl": {"Vzz_1e21_V_per_m2": 3.95, "asymmetry": 0.81}, "V": {"Vzz_1e21_V_per_m2": 6.94, "asymmetry": 0.64, "isotope": "51V", "quadrupole_coupling_size_MHz": 8.73, "highest_NQR_line_MHz": 1.79}, "Br1": {"Vzz_1e21_V_per_m2": 18.6, "asymmetry": 0.24, "Vzz_axis": "towards a neighbouring V", "isotope": "79Br", "quadrupole_coupling_size_MHz": 139, "highest_NQR_line_MHz": 70.2}, "Br2": {"Vzz_1e21_V_per_m2": 13.8, "asymmetry": 0.57, "Vzz_axis": "towards a neighbouring V", "isotope": "79Br", "quadrupole_coupling_size_MHz": 103, "highest_NQR_line_MHz": 54.4}, "Br3": {"Vzz_1e21_V_per_m2": 13.9, "asymmetry": 0.06, "Vzz_axis": "towards a neighbouring V", "isotope": "79Br", "quadrupole_coupling_size_MHz": 104, "highest_NQR_line_MHz": 51.8}}}, "ground_state": {"method": "r²SCAN+U+rVV10", "program": "dft", "energy_above_hull_meV_per_atom": 0, "magnetic_order": "antiferromagnetic"}, "notes_on_the_results": {"notes": ["By Löwdin's projections, Br1's p orbital along the axis of Vzz holds 1.71 electrons, and the two across it 1.88 each on average; Br2's p orbital along the axis of Vzz holds 1.74 electrons, and the two across it 1.85 each on average; Br3's p orbital along the axis of Vzz holds 1.73 electrons, and the two across it 1.85 each on average. These counts move charge from anions to cations, so they compare only between sites with like neighbours, and to about 0.03 electron. In our tests an imbalance of under 0.2 electron followed the gradient poorly.", "Where the asymmetry is near 1, Vzz's sign and axis say little.", "The remaining notes are on the crystal's structure and ground state.", "The crystal's relaxation began in space group P-3m1 with 10 atoms in the primitive cell, and didn't keep that symmetry.", "The electrons with a U may settle in several states, and this is the lowest that a search found in this cell."]}, "run_times": {"this_property": ["r²SCAN+U+rVV10 single point with electric field gradients (20 atoms, 75 k-points, spin-polarised): 1.7 min on 16 vCPUs (Intel Xeon).", "r²SCAN+U+rVV10 single point (20 atoms, 75 k-points, spin-polarised): 2.5 min on 16 vCPUs (Intel Xeon).", "Together these used 68 vCPU-minutes."]}}